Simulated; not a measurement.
{"formula": "BiSn4Te7", "space_group": "P-3m1", "property": "plasma frequency and Fermi velocity", "method": {"name": "r²SCAN+rVV10", "program": "The DFT code and BoltzTraP2 26.3.1", "known_error": "In our tests on 28 metals, its plasma frequencies missed the measured ones by 13% in the median and were mostly too high, most of all in the magnets Fe and FeSn, at 1.7 and 2.6 times the measured."}, "notes": ["BoltzTraP2 interpolated the bands from 1117 irreducible k-points. The sums over the Fermi surface are at 300 K, without spin–orbit coupling. The plasma frequency is Drude's, unscreened. All electrons are taken to have one mean free path λ, which isn't calculated. Correlations that make electrons heavier are left out."], "structure": {"cell": {"a": 4.295, "c": 24.372}, "sites": [["Bi", "1a", 0, 0, 0], ["Sn", "2d", "1/3", "2/3", 0.1683], ["Sn", "2d", "1/3", "2/3", 0.4212], ["Te", "1b", 0, 0, 0.5], ["Te", "2c", 0, 0, 0.2344], ["Te", "2d", "1/3", "2/3", 0.6456], ["Te", "2d", "1/3", "2/3", 0.9213]], "relaxed_in": "r²SCAN+rVV10", "starting_structure": "a calculated one from the Alexandria database"}, "values": {"plasma_frequency_eV": 2.39, "rms_fermi_velocity_1e5_m_per_s": 4.33, "resistivity_times_mean_free_path_1e-16_ohm_m2": 40.0, "lowest_plasma_frequency_eV": 1.86, "highest_plasma_frequency_eV": 2.62, "resistivity_times_mean_free_path_along_best_axis_1e-16_ohm_m2": 34.7, "resistivity_times_mean_free_path_along_worst_axis_1e-16_ohm_m2": 57.4}, "ground_state": {"method": "r²SCAN+rVV10", "program": "dft", "energy_above_hull_meV_per_atom": 9, "magnetic_order": "none"}, "notes_on_the_results": {"notes": ["The plasma frequency is 2.62 eV in the ab plane and 1.86 along c, with a root mean square of 2.39. On their own k-mesh, these sums have 0.38 states per eV and atom at the Fermi level.", "The resistivity times λ is 34.7 × 10⁻¹⁶ Ω m² in the ab plane and 57.4 along c, with a harmonic mean of 40.0."]}, "run_times": {"this_property": ["r²SCAN+rVV10 single point with band energies, 9 runs (12 atoms, 144 k-points): from 6 s (bands at 32 k-points) to 70 s (bands at 1,117 k-points) on 16 vCPUs (AMD EPYC), summing to 5.3 min.", "BoltzTraP2, band interpolation and Boltzmann transport, 5 runs (12 atoms, 4 bands): from 3 s (32 irreducible k-points) to 8 s (1,117 irreducible k-points) on 4 vCPUs (Intel Xeon), summing to 21 s.", "Together these used 86 vCPU-minutes."]}}